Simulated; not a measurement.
{"formula": "Mg2V3O8", "space_group": "C2/m", "property": "electric field gradients and quadrupole couplings", "method": {"name": "r²SCAN+U (U = 1 eV on V)", "program": "dft", "known_error": "In our tests on 74 crystals, none a known magnet or with a U, 83 quadrupole couplings lay typically 10% from the measured ones, but small ones can be far off, and in four salts with nearly degenerate d orbitals Fe's Mössbauer splittings were mostly 1.6 to 3 times too large."}, "notes": ["The gradients are for atoms at rest. Vzz is the tensor's principal value of largest size. A coupling is the size of eQVzz/h, for the isotope's tabulated quadrupole moment Q (Stone, IAEA, INDC(NDS)-0833, 2021). A site's number counts its element's sites in the structure's order.", "The gradients are those of the magnetic state, whose order, uneven filling of the orbitals or slight distortion can give a site a gradient or an asymmetry that the structure's symmetry forbids. Where it makes a site's atoms differ, the largest is given. An NQR line leaves out the hyperfine field of that order, which would split it.", "The remaining notes are on the crystal's structure and ground state.", "r²SCAN+U can choose the wrong magnetic order, or give one to a crystal that really has none.", "A U can give moments to a compound with one d electron that really has none, as it does the metal SrVO₃, and VO₂, whose ions really pair."], "caution": "The crystal's structure or ground state is in some doubt; see the notes after the results.", "structure": {"cell": {"a": 10.312, "b": 5.971, "c": 4.773, "beta": 110.72}, "sites": [["Mg", "4i", 0.2754, 0, 0.8456], ["V", "2a", 0, 0, 0], ["V", "4h", 0, 0.27, 0.5], ["O", "4i", 0.1065, 0, 0.4006], ["O", "4i", 0.3961, 0, 0.5834], ["O", "8j", 0.1165, 0.2238, 0.8932]], "relaxed_in": "r²SCAN+U (U = 1 eV on V)", "starting_structure": "a calculated one from the Alexandria database"}, "values": {"sites": {"Mg": {"Vzz_1e21_V_per_m2": -0.99, "asymmetry": 0.46, "isotope": "25Mg", "quadrupole_coupling_size_MHz": 4.76, "highest_NQR_line_MHz": 1.38}, "V1": {"Vzz_1e21_V_per_m2": -2.99, "asymmetry": 0.78, "Vzz_axis": "at 61° to its shortest bond (to O)", "isotope": "51V", "quadrupole_coupling_size_MHz": 3.75, "highest_NQR_line_MHz": 0.752}, "V2": {"Vzz_1e21_V_per_m2": 3.18, "asymmetry": 0.42, "Vzz_axis": "at 15° to its shortest bond (to O)", "isotope": "51V", "quadrupole_coupling_size_MHz": 4.0, "highest_NQR_line_MHz": 0.842}, "O1": {"Vzz_1e21_V_per_m2": 2.29, "asymmetry": 0.36, "isotope": "17O", "quadrupole_coupling_size_MHz": 1.42, "highest_NQR_line_MHz": 0.415}, "O2": {"Vzz_1e21_V_per_m2": 1.11, "asymmetry": 0.64, "isotope": "17O", "quadrupole_coupling_size_MHz": 0.687, "highest_NQR_line_MHz": 0.193}, "O3": {"Vzz_1e21_V_per_m2": -2.9, "asymmetry": 0.32, "isotope": "17O", "quadrupole_coupling_size_MHz": 1.8, "highest_NQR_line_MHz": 0.529}}}, "ground_state": {"method": "r²SCAN+U", "program": "dft", "energy_above_hull_meV_per_atom": 55, "magnetic_order": "antiferromagnetic"}, "notes_on_the_results": {"notes": ["By Löwdin's projections, V1's d orbitals hold 3.18 electrons, and dxy + dx²−y² − (dxz + dyz)/2 − dz² is −0.19, with z along the axis of Vzz; V2's d orbitals hold 3.20 electrons, and dxy + dx²−y² − (dxz + dyz)/2 − dz² is +0.54, with z along the axis of Vzz. These counts move charge from anions to cations, so they compare only between sites with like neighbours, and to about 0.03 electron. A positive imbalance makes Vzz more positive, but uneven p orbitals, which aren't counted, often outweigh it.", "The remaining notes are on the crystal's structure and ground state.", "The crystal's relaxation began in space group P2 with 26 atoms in the primitive cell, and ended within 0.03 Å of the higher symmetry of space group C2/m.", "Another structure of this formula, one from the Materials Project in space group P31c, lies 12 meV per atom below the crystal.", "Relaxing the crystal in its magnetic order failed or led to another order, so its structure is not its own minimum.", "The electrons with a U may settle in several states, and this is the lowest that a search found in this cell."]}, "run_times": {"this_property": ["r²SCAN+U single point with electric field gradients (52 atoms, 90 k-points, spin-polarised): 88 s on 16 vCPUs (AMD EPYC).", "r²SCAN+U single point (52 atoms, 90 k-points, spin-polarised): 2.2 min on 16 vCPUs (AMD EPYC).", "Together these used 58 vCPU-minutes."]}}